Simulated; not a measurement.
{"formula": "Zn5TeSe4", "space_group": "I-4m2", "property": "electric field gradients and quadrupole couplings", "method": {"name": "r²SCAN", "program": "dft", "known_error": "In our tests on 74 crystals, 83 quadrupole couplings of various elements lay typically 10% from the measured ones, and within 25% four times in five, though small ones can be far off."}, "notes": ["The gradients are for atoms at rest. Vzz is the tensor's principal value of largest size. A coupling is the size of eQVzz/h, for the isotope's tabulated quadrupole moment Q (Stone, IAEA, INDC(NDS)-0833, 2021). A site's number counts its element's sites in the structure's order.", "Spin–orbit coupling is left out, which can move the gradients at and beside Te. In our tests it moved some heavy elements' by next to nothing, and Bi's in Bi₂Se₃ by over half.", "The remaining notes are on the crystal's structure and ground state.", "The gap in r²SCAN is typically 20 to 30% too narrow, by our tests.", "With spin–orbit coupling a gap in r²SCAN is usually too narrow, so it needn't be nearer the real one than the gap without."], "structure": {"cell": {"a": 4.078, "c": 28.681}, "sites": [["Zn", "2a", 0, 0, 0], ["Zn", "4e", 0, 0, 0.1937], ["Zn", "4e", 0, 0, 0.4033], ["Te", "2c", 0, 0.5, 0.25], ["Se", "4f", 0, 0.5, 0.0483], ["Se", "4f", 0, 0.5, 0.6451]], "relaxed_in": "r²SCAN", "starting_structure": "a calculated one from the Materials Project"}, "values": {"sites": {"Zn1": {"Vzz_1e21_V_per_m2": 0.67, "asymmetry": 0.0, "Vzz_axis": "along c", "isotope": "67Zn", "quadrupole_coupling_size_MHz": 1.97, "highest_NQR_line_MHz": 0.592}, "Zn2": {"Vzz_1e21_V_per_m2": -0.53, "asymmetry": 0.01, "Vzz_axis": "along c", "isotope": "67Zn", "quadrupole_coupling_size_MHz": 1.55, "highest_NQR_line_MHz": 0.466}, "Zn3": {"Vzz_1e21_V_per_m2": 0.68, "asymmetry": 0.1, "Vzz_axis": "along c", "isotope": "67Zn", "quadrupole_coupling_size_MHz": 2.01, "highest_NQR_line_MHz": 0.603}, "Te": {"Vzz_1e21_V_per_m2": 9.39, "asymmetry": 0.0}, "Se1": {"Vzz_1e21_V_per_m2": -1.56, "asymmetry": 0.0}, "Se2": {"Vzz_1e21_V_per_m2": -1.95, "asymmetry": 0.43}}}, "ground_state": {"method": "r²SCAN", "program": "dft", "energy_above_hull_meV_per_atom": 15, "magnetic_order": "none"}, "run_times": {"this_property": ["r²SCAN single point with electric field gradients (10 atoms, 243 k-points): 16 s on 4 vCPUs (AMD EPYC)."]}}